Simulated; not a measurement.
{"formula": "InGaCl4", "space_group": "Pnma", "property": "band gap under pressure", "method": {"name": "r²SCAN+rVV10, from cells of slightly less and more volume with the shape and atoms relaxed, at 0 K", "program": "dft", "known_error": "In our tests of r²SCAN on nine mostly stiff crystals without moments, the gap's dE/d ln V was on average 1.0 eV from the measured one and its dE/dP 7 meV per GPa, though a soft crystal's error per GPa can be many times that."}, "notes": ["The remaining notes are on the crystal's structure and ground state.", "The gap of a halide in r²SCAN+rVV10 is typically 25 to 35% too narrow, by our tests."], "caution": "Some of these results are doubtful; see the notes after them.", "values": {"gap_slope_with_pressure_meV_per_GPa": -138, "gap_slope_with_log_volume_eV": 2.08, "least_direct_gap_slope_with_log_volume_eV": 1.86, "hydrostatic_bulk_modulus_GPa": 15.1}, "structure": {"cell": {"a": 10.502, "b": 6.974, "c": 9.312}, "sites": [["In", "4c", 0.2034, 0.25, 0.2271], ["Ga", "4c", 0.066, 0.25, 0.6861], ["Cl", "4c", 0.2443, 0.25, 0.5659], ["Cl", "4c", 0.3984, 0.25, 0.9509], ["Cl", "8d", 0.0653, 0.5015, 0.826]], "relaxed_in": "r²SCAN+rVV10", "starting_structure": "a calculated one from the Materials Cloud three-dimensional crystals database, as copied in the data set Massive Atomic Diversity"}, "ground_state": {"method": "r²SCAN+rVV10", "program": "dft", "energy_above_hull_meV_per_atom": 0, "band_gap_eV": 3.78, "magnetic_order": "none"}, "notes_on_the_results": {"notes": ["With 2% less and more volume (steps of 0.02 in ln V), and the shape and atoms relaxed, the pressure changes by +0.32 and −0.28 GPa, which is a bulk modulus of 15.1 GPa. Each 1% of volume changes a by 0.33%, b by 0.31% and c by 0.36%.", "The r²SCAN+rVV10 gap changes by −44 meV when squeezed and by +39 meV when stretched, so dE/d ln V is 2.08 eV and dE/dP is −137.8 meV per GPa.", "The least direct gap changes by −40 meV when squeezed and by +35 meV when stretched, so its dE/d ln V is 1.86 eV and its dE/dP is −123.4 meV per GPa.", "Its elastic constants didn't settle whether the structure is mechanically stable, and these results are for it with its symmetry kept."]}, "run_times": {"this_property": ["r²SCAN+rVV10 relaxation in a fixed cell, 6 runs (24 atoms, 60 k-points): from 18 s (1 step) to 79 s (4 steps) on 16 vCPUs (Intel Xeon), summing to 5.1 min.", "r²SCAN+rVV10 single point with band energies, 3 runs (24 atoms, 16 k-points): from 8 s to 21 s (both of those: bands at 21 k-points) on 16 vCPUs, summing to 39 s.", "Together these used 91 vCPU-minutes."]}}